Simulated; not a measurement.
{"formula": "InTaO4", "space_group": "Cmmm", "property": "electric field gradients and quadrupole couplings", "method": {"name": "r²SCAN", "program": "dft", "known_error": "In our tests on 74 crystals, 83 quadrupole couplings of various elements lay typically 10% from the measured ones, and within 25% four times in five, though small ones can be far off."}, "notes": ["The gradients are for atoms at rest. Vzz is the tensor's principal value of largest size. A coupling is the size of eQVzz/h, for the isotope's tabulated quadrupole moment Q (Stone, IAEA, INDC(NDS)-0833, 2021). A site's number counts its element's sites in the structure's order.", "Spin–orbit coupling is left out, which can move the gradients at and beside In and Ta. In our tests it moved some heavy elements' by next to nothing, and Bi's in Bi₂Se₃ by over half.", "The remaining notes are on the crystal's structure and ground state.", "In a wide-gap oxide of Ti, V, Nb, Ta, Mo or W, the gap in r²SCAN is typically 0 to 15% below the measured edge of absorption, by our tests."], "caution": "Some of these results are doubtful; see the notes after them.", "structure": {"cell": {"a": 6.754, "b": 6.981, "c": 3.144}, "sites": [["In", "2a", 0, 0, 0], ["Ta", "2c", 0.5, 0, 0.5], ["O", "4h", 0.2104, 0, 0.5], ["O", "4i", 0, 0.3185, 0]], "relaxed_in": "r²SCAN", "starting_structure": "a calculated one from the Alexandria database"}, "values": {"sites": {"In": {"Vzz_1e21_V_per_m2": 9.81, "asymmetry": 0.33, "Vzz_axis": "along b (towards a neighbouring O)", "isotope": "115In", "quadrupole_coupling_size_MHz": 183, "highest_NQR_line_MHz": 30.3}, "Ta": {"Vzz_1e21_V_per_m2": 31.0, "asymmetry": 0.8, "isotope": "181Ta", "quadrupole_coupling_size_MHz": 2375, "highest_NQR_line_MHz": 474}, "O1": {"Vzz_1e21_V_per_m2": -4.42, "asymmetry": 0.07, "isotope": "17O", "quadrupole_coupling_size_MHz": 2.74, "highest_NQR_line_MHz": 0.82}, "O2": {"Vzz_1e21_V_per_m2": -4.85, "asymmetry": 0.39, "isotope": "17O", "quadrupole_coupling_size_MHz": 3.0, "highest_NQR_line_MHz": 0.876}}}, "ground_state": {"method": "r²SCAN", "program": "dft", "energy_above_hull_meV_per_atom": 52, "magnetic_order": "none"}, "notes_on_the_results": {"notes": ["By Löwdin's projections, In's p orbital along the axis of Vzz holds 0.39 electrons, and the two across it 0.38 each on average. These counts move charge from anions to cations, so they compare only between sites with like neighbours, and to about 0.03 electron. In our tests an imbalance of under 0.2 electron followed the gradient poorly.", "Where the asymmetry is near 1, Vzz's sign and axis say little.", "The remaining notes are on the crystal's structure and ground state.", "The crystal lies 52 meV per atom above another structure of this formula, a measured one (COD 4329321) in space group P2/c."]}, "run_times": {"this_property": ["r²SCAN single point with electric field gradients (6 atoms, 512 k-points): 8 s on 4 vCPUs (AMD EPYC).", "r²SCAN single point (6 atoms, 512 k-points): 7 s on 4 vCPUs (AMD EPYC).", "Together these used 60 vCPU-seconds."]}}